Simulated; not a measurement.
{"property": "hyperfine couplings of a paramagnetic defect, as ESR and ENDOR would see them", "host": "monoclinic ZrO₂", "formula": "ZrO2", "defect": "F on a site of O next to Ge on a site of Zr", "symbol": "F_O–Ge_Zr", "charge": 0, "spin_S": "1/2", "lies_on": "site 2 of O's 2 kinds (3 Zr at a mean 2.09 Å in the crystal)", "method": "Every coupling is calculated by DFT, and not measured, in the plane-wave PAW program VASP 6.6.1 (a patched build), with the tensors as in Szász, Hornos, Marsman and Gali (Phys. Rev. B 88, 075202). Each is under its method's name: the screened hybrid HSE06; DD-PBE0, an unscreened hybrid with a share of 1/ε∞ = 0.206 of exact exchange (with ε∞ from r²SCAN in our DFT code); the meta-GGA r²SCAN; or the GGA PBEsol. With less exact exchange a trapped carrier tends to spread further. The cell has 144 sites, on r²SCAN's lattice from our DFT code, with the Γ point alone, a cutoff of 400 eV and the PAW files F, Ge_d_GW, O and Zr_sv_GW. The starting structure and the spin came from an earlier search over sites, shapes and spins, in r²SCAN and HSE06 in our DFT code. HSE06 relaxed it at that spin, aiming at forces under 0.05 eV/Å. Each method was then made self-consistent at that one structure and spin, from HSE06's orbitals. The contact term includes VASP's perturbative term for the core's polarisation at F and O, which VASP finds with a GGA's potential in every method. It leaves out the frozen core's polarisation at Ge and Zr. The calculation is scalar-relativistic, with no spin–orbit coupling, and so has no g shift and no orbital term. It has no vibrations either. Nuclear spins, moments and abundances are from EasySpin's table, after Stone (IAEA INDC(NDS)-0658 and 0650).", "lab_check": "For nuclei other than transition-metal guests' own, the method passed its check against 73 measured couplings of 45 centres: HSE06's median error in a coupling's size was 7%, with 65 within 30%. DD-PBE0's was 7%, r²SCAN's 10% and PBEsol's 19%. HSE06's median error in 16 measured quadrupole couplings' sizes was 8%, and 58 of 71 centres had the point group of their source's model. Signs weren't checked, and many of the measured values were read from abstracts or from others' tables. Another 8 measured centres have no finished calculation.", "known_error": "In tests in HSE06 on a few centres, the largest coupling of the atom with the most spin changed by up to 7% in a cell twice as large (5 centres, in SiC, AlN, Si₃N₄ and HfO₂), by up to 3% with a higher cutoff and finer grids (9 centres), and by under 1% when relaxed further (10). In the first two of those tests, weaker couplings changed by up to 11% and 6%. All of those were at the Γ point. For five more centres in smaller cells of InGaZnO₄, In₂O₃ and ZnO, three of them at a mean-value point, the higher cutoff and finer grids changed none by over 4%. In narrower gaps the spin reaches further, and the errors are larger: for Se⁺ in Si, in PBEsol, 512 sites on a mesh changed the nearest Si's coupling by about 20%, and a weaker one by over a factor of two. Each PAW file was tested on a few small radicals or free ions, against all-electron X2C in PySCF in the same functional, with the coupling's operator by our own code. Each isotope below has VASP's error in a for the worst test with s-like spin, and for the worst with pure p or d spin, whose a comes from polarisation alone, where there was such a test. Those errors are percentages of the all-electron HSE06 value, and a positive one lies on the side away from zero. With p or d spin, much of r²SCAN's and PBEsol's difference from HSE06 in a is this error in the core's treatment, so b and the atoms' spins compare the functionals more fairly. The field gradients weren't tested in that way. Quadrupole couplings of B, Zn, Ga, Ge and In may be somewhat off. Searching 61 defects again, with three times the random moves, found a lower state at 7 of their 183 stable charges (4%).", "definitions": "Couplings are for H = S·A·I, with the state's whole spin S, and include the sign of the isotope's magnetic moment. The isotropic part a is the contact term. The axial part b is half of the dipolar principal value of largest size, so an axial tensor has a + 2b along its axis and a − b across it. At g = 2, 28.0 MHz splits a line by 1 mT. Vzz is the electric field gradient's principal value of largest size, and η is |Vxx − Vyy|/|Vzz|. In the methods other than HSE06, b and Vzz are from the principal values whose axes lie nearest to HSE06's. An atom's spin is the net spin, in electrons, of all the space that is nearer to it than to any other atom, so a vacancy's is shared among its neighbours. The parts by angular momentum are those within its PAW sphere, which misses much of a diffuse orbital and can take in some of a neighbour's. Places are in Å from the defect's middle. They and the axes are in the Cartesian frame of the primitive cell below. A small v is a vacancy.", "notes": ["In the search this charge was never the lowest, at any Fermi level in the gap, so it would be seen only out of equilibrium, as after light or irradiation.", "A small a of Zr is rough, and wasn't used in finding the point group. The couplings were calculated with VASP's fine grid doubled. "], "structure_in_HSE06": {"in_words": "One F lies on a 3-fold site of O, with 2 Zr at 2.10 to 2.22 Å, 1 Ge at 2.48 Å and 2 O at 2.50 to 2.68 Å. One Ge lies 0.47 Å from a 7-fold site of Zr, with 4 O at 1.83 to 2.23 Å. Those two atoms are 2.48 Å apart.", "atoms_as_element_x_y_z_spin": ["F -0.60 -0.95 0.53 0.04", "Ge 0.60 0.95 -0.53 0.48", "O -1.03 1.78 -0.57 0.07", "O 1.70 2.17 -1.45 0.05", "O -0.07 0.01 -2.07 0.08", "Zr -2.34 -2.07 0.22 0.00", "Zr 0.27 -1.58 2.47 0.00", "O 1.36 2.13 1.20 0.10", "O 2.34 -0.55 -1.29 0.06", "O -1.49 -2.69 2.09 0.00", "O 1.84 -0.58 1.58 0.03", "O -0.97 -0.09 3.14 0.00", "O -1.08 -3.49 -0.51 0.00", "O -2.92 -0.53 -1.18 0.00", "O -3.36 -0.46 1.44 0.00", "O 1.31 -3.14 1.20 0.00"]}, "spin_on_all_atoms_by_element": {"HSE06": {"F": 0.04, "Ge": 0.48, "O": 0.43, "Zr": 0.04}, "DD-PBE0": {"F": 0.04, "Ge": 0.47, "O": 0.44, "Zr": 0.05}, "r²SCAN": {"F": 0.04, "Ge": 0.47, "O": 0.44, "Zr": 0.05}, "PBEsol": {"F": 0.04, "Ge": 0.42, "O": 0.47, "Zr": 0.07}}, "isotopes": {"⁷³Ge": {"I": "9/2", "γ/2π_MHz/T": -1.49, "Q_barn": -0.19, "natural_abundance_percent": 7.73, "tests_on_radicals": {"with s-like spin": {"all_electron_a_in_HSE06_MHz": -209, "VASP's_error_percent": {"HSE06": -3, "r²SCAN": -4, "PBEsol": 0}}, "with pure p spin": {"all_electron_a_in_HSE06_MHz": -60.2, "VASP's_error_percent": {"HSE06": -12, "r²SCAN": -18, "PBEsol": 1}}, "VASP's_error_in_b_in_HSE06_percent": -1}}, "¹⁹F": {"I": "1/2", "γ/2π_MHz/T": 40.078, "natural_abundance_percent": 100.0, "tests_on_radicals": {"with s-like spin": {"all_electron_a_in_HSE06_MHz": 999, "VASP's_error_percent": {"HSE06": -1, "r²SCAN": 7, "PBEsol": 0}}, "with pure p spin": {"all_electron_a_in_HSE06_MHz": 153, "VASP's_error_percent": {"HSE06": 32, "r²SCAN": 205, "PBEsol": 59}}, "VASP's_error_in_b_in_HSE06_percent": 1}}, "¹⁷O": {"I": "5/2", "γ/2π_MHz/T": -5.774, "Q_barn": -0.0256, "natural_abundance_percent": 0.038, "tests_on_radicals": {"with s-like spin": {"all_electron_a_in_HSE06_MHz": -275, "VASP's_error_percent": {"HSE06": 3, "r²SCAN": 15, "PBEsol": 6}}, "with pure p spin": {"all_electron_a_in_HSE06_MHz": -58.8, "VASP's_error_percent": {"HSE06": 5, "r²SCAN": 69, "PBEsol": 19}}, "VASP's_error_in_b_in_HSE06_percent": 2}}, "⁹¹Zr": {"I": "5/2", "γ/2π_MHz/T": -3.975, "Q_barn": -0.176, "natural_abundance_percent": 11.22, "tests_on_radicals": {"with pure d spin": {"all_electron_a_in_HSE06_MHz": 241, "VASP's_error_percent": {"HSE06": 16, "r²SCAN": 58}}, "with s-like spin": {"all_electron_a_in_HSE06_MHz": -255, "VASP's_error_percent": {"HSE06": -12, "r²SCAN": -9, "PBEsol": -10}}, "VASP's_error_in_b_in_HSE06_percent": 0}}}, "about_the_shells": "No symmetry was imposed on the runs. The approximate point group has those of the crystal's operations that keep the nearby atoms within 0.07 Å (0.2 Å in a flexible network, if its bonds match), and the main spins and their couplings within 15%, in HSE06 or on a mesh if one was run. Spins and tensors are averaged over it, since the supercell and its k-point often have less symmetry than the defect. Where they split like nuclei by more than that, the group found is too low. A shell is the nuclei of one element that lie about as far from the defect's middle and whose principal values match within about 5% of the largest, by symmetry or by chance. Its values are their mean, and its place, neighbours and axis are those of one of them. Only the defect's own atoms, those with the most spin and the most strongly coupled are given, and none that lies nearly as close to the defect's image in the next cell. The values are for one frozen structure, whose spin can be gathered on fewer atoms than ESR finds. A real centre that hops or tunnels between like distortions shows their average, and one on another of the host's sites may differ.", "approximate_point_group": "C1", "shells": [{"nucleus": "⁷³Ge", "count": 1, "role": "the defect's own and the one with the most spin in HSE06", "place_Å": "0.60 0.95 -0.53", "neighbours": "4 O at 1.83 to 2.23 Å", "spin_on_each_atom": {"HSE06": 0.479, "DD-PBE0": 0.469, "r²SCAN": 0.466, "PBEsol": 0.418}, "spin_in_its_sphere_in_HSE06": {"s": 0.31, "p": 0.125}, "isotropic_a_MHz": {"HSE06": -1123, "DD-PBE0": -1108, "r²SCAN": -1079, "PBEsol": -999}, "axial_b_MHz": {"HSE06": -14.1, "DD-PBE0": -13.7, "r²SCAN": -13.8, "PBEsol": -11.4}, "principal_values_in_HSE06_MHz": [-1151, -1110, -1109], "axis_of_b_in_HSE06": "0.35 -0.62 0.70", "quadrupole_coupling_eQVzz/h_MHz": {"HSE06": 32.7, "DD-PBE0": 31.5, "r²SCAN": 32.8, "PBEsol": 26.2}, "η_in_HSE06": 0.22}, {"nucleus": "¹⁹F", "count": 1, "role": "the defect's own", "place_Å": "-0.60 -0.95 0.53", "from_the_nearest_atom_with_the_most_spin_Å": 2.48, "neighbours": "2 Zr at 2.10 to 2.22 Å", "spin_on_each_atom": {"HSE06": 0.041, "DD-PBE0": 0.041, "r²SCAN": 0.04, "PBEsol": 0.039}, "spin_in_its_sphere_in_HSE06": {"s": 0.003, "p": 0.017}, "isotropic_a_MHz": {"HSE06": 296, "DD-PBE0": 291, "r²SCAN": 309, "PBEsol": 259}, "core's_part_of_a_in_HSE06_MHz": -22.6, "axial_b_MHz": {"HSE06": 41.7, "DD-PBE0": 41.8, "r²SCAN": 43.7, "PBEsol": 39.7}, "principal_values_in_HSE06_MHz": [380, 255, 254], "axis_of_b_in_HSE06": "0.54 0.78 -0.31"}, {"nucleus": "¹⁷O", "count": 1, "place_Å": "1.36 2.13 1.20", "from_the_nearest_atom_with_the_most_spin_Å": 2.23, "neighbours": "3 Zr at 2.12 to 2.24 Å and 1 Ge at 2.23 Å", "spin_on_each_atom": {"HSE06": 0.102, "DD-PBE0": 0.103, "r²SCAN": 0.104, "PBEsol": 0.103}, "spin_in_its_sphere_in_HSE06": {"s": 0.01, "p": 0.076}, "isotropic_a_MHz": {"HSE06": -85.0, "DD-PBE0": -83.1, "r²SCAN": -87.5, "PBEsol": -71.7}, "core's_part_of_a_in_HSE06_MHz": 11.6, "axial_b_MHz": {"HSE06": -15.0, "DD-PBE0": -15.1, "r²SCAN": -15.3, "PBEsol": -14.3}, "principal_values_in_HSE06_MHz": [-115, -70.2, -69.9], "axis_of_b_in_HSE06": "0.36 0.68 0.64", "quadrupole_coupling_eQVzz/h_MHz": {"HSE06": -1.68, "DD-PBE0": -1.71, "r²SCAN": -1.75, "PBEsol": -1.83}, "η_in_HSE06": 0.51}, {"nucleus": "¹⁷O", "count": 1, "place_Å": "-1.03 1.78 -0.57", "from_the_nearest_atom_with_the_most_spin_Å": 1.83, "neighbours": "1 Ge at 1.83 Å and 2 Zr at 2.07 to 2.17 Å", "spin_on_each_atom": {"HSE06": 0.068, "DD-PBE0": 0.069, "r²SCAN": 0.067, "PBEsol": 0.071}, "spin_in_its_sphere_in_HSE06": {"s": 0.005, "p": 0.055}, "isotropic_a_MHz": {"HSE06": -44.2, "DD-PBE0": -43.6, "r²SCAN": -43.7, "PBEsol": -39.8}, "core's_part_of_a_in_HSE06_MHz": 8.88, "axial_b_MHz": {"HSE06": -11.7, "DD-PBE0": -11.8, "r²SCAN": -11.6, "PBEsol": -11.3}, "principal_values_in_HSE06_MHz": [-67.5, -32.6, -32.4], "axis_of_b_in_HSE06": "0.79 -0.44 0.42", "quadrupole_coupling_eQVzz/h_MHz": {"HSE06": -4.01, "DD-PBE0": -3.97, "r²SCAN": -3.83, "PBEsol": -3.71}, "η_in_HSE06": 0.24}, {"nucleus": "¹⁷O", "count": 1, "place_Å": "-0.07 0.01 -2.07", "from_the_nearest_atom_with_the_most_spin_Å": 1.92, "neighbours": "1 Ge at 1.92 Å and 2 Zr at 2.09 to 2.11 Å", "spin_on_each_atom": {"HSE06": 0.08, "DD-PBE0": 0.081, "r²SCAN": 0.079, "PBEsol": 0.082}, "spin_in_its_sphere_in_HSE06": {"s": 0.005, "p": 0.064}, "isotropic_a_MHz": {"HSE06": -37.1, "DD-PBE0": -36.2, "r²SCAN": -38.3, "PBEsol": -30.9}, "core's_part_of_a_in_HSE06_MHz": 10.5, "axial_b_MHz": {"HSE06": -13.1, "DD-PBE0": -13.2, "r²SCAN": -12.9, "PBEsol": -12.5}, "principal_values_in_HSE06_MHz": [-63.2, -24.1, -24.0], "axis_of_b_in_HSE06": "0.37 0.17 0.91", "quadrupole_coupling_eQVzz/h_MHz": {"HSE06": -3.08, "DD-PBE0": -3.06, "r²SCAN": -2.99, "PBEsol": -2.94}, "η_in_HSE06": 0.53}, {"nucleus": "¹⁷O", "count": 1, "place_Å": "2.34 -0.55 -1.29", "from_the_nearest_atom_with_the_most_spin_Å": 2.43, "neighbours": "3 Zr at 2.11 to 2.19 Å", "spin_on_each_atom": {"HSE06": 0.057, "DD-PBE0": 0.057, "r²SCAN": 0.057, "PBEsol": 0.057}, "spin_in_its_sphere_in_HSE06": {"s": 0.004, "p": 0.037}, "isotropic_a_MHz": {"HSE06": -33.2, "DD-PBE0": -32.1, "r²SCAN": -35.6, "PBEsol": -25.8}, "core's_part_of_a_in_HSE06_MHz": 5.81, "axial_b_MHz": {"HSE06": -7.68, "DD-PBE0": -7.69, "r²SCAN": -7.77, "PBEsol": -7.16}, "principal_values_in_HSE06_MHz": [-48.6, -25.6, -25.5], "axis_of_b_in_HSE06": "-0.56 0.55 0.62", "quadrupole_coupling_eQVzz/h_MHz": {"HSE06": -0.32, "DD-PBE0": -0.37, "r²SCAN": -0.53, "PBEsol": -0.64}, "η_in_HSE06": 0.74}, {"nucleus": "¹⁷O", "count": 1, "place_Å": "1.70 2.17 -1.45", "from_the_nearest_atom_with_the_most_spin_Å": 1.89, "neighbours": "1 Ge at 1.89 Å and 3 Zr at 2.18 to 2.32 Å", "spin_on_each_atom": {"HSE06": 0.046, "DD-PBE0": 0.047, "r²SCAN": 0.044, "PBEsol": 0.047}, "spin_in_its_sphere_in_HSE06": {"s": 0.004, "p": 0.034}, "isotropic_a_MHz": {"HSE06": -31.4, "DD-PBE0": -31.1, "r²SCAN": -29.3, "PBEsol": -28.9}, "core's_part_of_a_in_HSE06_MHz": 5.46, "axial_b_MHz": {"HSE06": -7.47, "DD-PBE0": -7.51, "r²SCAN": -7.17, "PBEsol": -6.94}, "principal_values_in_HSE06_MHz": [-46.3, -23.9, -23.9], "axis_of_b_in_HSE06": "0.41 0.74 -0.53", "quadrupole_coupling_eQVzz/h_MHz": {"HSE06": -3.71, "DD-PBE0": -3.69, "r²SCAN": -3.67, "PBEsol": -3.54}, "η_in_HSE06": 0.23}, {"nucleus": "⁹¹Zr", "count": 1, "place_Å": "-2.26 3.24 0.23", "from_the_nearest_atom_with_the_most_spin_Å": 3.74, "neighbours": "7 O at 2.06 to 2.28 Å", "spin_on_each_atom": {"HSE06": 0.004, "DD-PBE0": 0.004, "r²SCAN": 0.005, "PBEsol": 0.006}, "spin_in_its_sphere_in_HSE06": {"s": 0.001, "d": 0.003}, "isotropic_a_MHz": {"HSE06": -3.85, "DD-PBE0": -3.99, "r²SCAN": -3.4, "PBEsol": -4.46}, "axial_b_MHz": {"HSE06": -0.66, "DD-PBE0": -0.68, "r²SCAN": -0.65, "PBEsol": -0.76}, "principal_values_in_HSE06_MHz": [-5.18, -3.36, -3.01], "axis_of_b_in_HSE06": "-0.52 0.54 0.66", "quadrupole_coupling_eQVzz/h_MHz": {"HSE06": -21.0, "DD-PBE0": -20.9, "r²SCAN": -20.6, "PBEsol": -20.6}, "η_in_HSE06": 0.21}], "agreement_between_methods": {"about": "Each is against HSE06. The overlap is 1 − Σ|s − s′|/Σ(|s| + |s′|) over all atoms, and is 1 where their spins are the same. The counts and the mean are over the shells above that have a principal value of 5 MHz or more in HSE06, and the mean is of the changes' sizes, in the principal value whose axis lies nearest to that of HSE06's largest. DD-PBE0 has nearly HSE06's share of exact exchange in this host, so their agreement is little test.", "DD-PBE0": {"overlap_of_the_atoms'_spins": 0.99, "shells_with_the_same_sign_of_a": "8 of 8", "same_strongest_shell": true, "mean_change_in_the_largest_principal_value_percent": 2}, "r²SCAN": {"overlap_of_the_atoms'_spins": 0.98, "shells_with_the_same_sign_of_a": "8 of 8", "same_strongest_shell": true, "mean_change_in_the_largest_principal_value_percent": 4}, "PBEsol": {"overlap_of_the_atoms'_spins": 0.94, "shells_with_the_same_sign_of_a": "8 of 8", "same_strongest_shell": true, "mean_change_in_the_largest_principal_value_percent": 12}}, "host_crystal": {"space_group": "P2_1/c", "primitive_cell_Å": ["5.1534 0.0000 -0.0098", "0.0000 5.2249 0.0000", "-0.8617 0.0000 5.2606"], "supercell_matrix": [[-1, -2, -1], [1, -2, 1], [-2, 1, 1]], "nearest_image_Å": 12.5}, "run_times": ["a rough start in PBEsol or PBEsol+U, an HSE06 relaxation, and the couplings in HSE06 and then in the three other methods, in VASP (144 atoms): 9,441 s on 16 vCPUs (AMD EPYC)."]}